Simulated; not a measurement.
{"fragment": "Al(C2H5)3F", "formula": "AlC6H15F", "face": "RuAl(110)", "about": "Part of a network of reactions for the thermal atomic layer deposition of RuAl on itself. The slab was cut from the crystal at rev-vdW-DF2's lattice (a = 2.993 Å), and is 6.3 Å thick, with its lowest 50% of atoms held and Al and Ru outermost. In rev-vdW-DF2 its surface energy is 42% above that of the lowest face that was tried, (100), at chemical potentials midway between those of the film's equilibria with its two neighbouring solids. In rev-vdW-DF2's tests of this slab with Cl, CO and an adatom, a finer k-mesh than the energies' moved an energy of adsorption by up to 0.007 eV (0.4%), a wider cell (where the site was the same) by 0.01 eV (0.6%), and more held layers by 0.05 eV (2.7%), where the percentages are of those energies' mean size. The clean slab has no moment in rev-vdW-DF2, but r²SCAN+rVV10 has a magnetic state that is 1 meV an atom lower, which isn't used.", "method": "Plane-wave PAW DFT. rev-vdW-DF2 made the structures and vibrations, from starts that learned potentials proposed, and r²SCAN+rVV10, optB88-vdW and RPBE are single points on those structures. optB88-vdW is close kin to rev-vdW-DF2, so their agreement shows little, and RPBE has no dispersion, so it binds large fragments too weakly. A star marks what is adsorbed. Each fragment is alone in its cell on a clean face, where a film that grows is crowded and rough. Energies are electronic, with no zero-point energy unless they say so. The slab is Al32Ru32, with its lowest 32 atoms held, in a cell of 1.01 nm² by 25 Å, with a dipole correction. Its k-mesh is 2×2 shifted for structures and 3×3 for energies, which are extrapolated from a Gaussian smearing of 0.2 eV. Each energy had a search for lower electronic states. rev-vdW-DF2's also tested for a magnet, and the other methods have spin only where it found one. Free molecules and solids were relaxed in rev-vdW-DF2 too, in cells and meshes of their own, and each method has one cutoff for them and the slab. Atoms count as bonded within 1.22 times the sum of their covalent radii plus 0.1 Å, and hollows of different stacking aren't told apart. Wavenumbers are with the slab held still, so by the reduced mass the stretch of a bond to one of its atoms is too low, by up to about half where that atom is much the lighter.", "search": "The learned potential PET-MAD relaxed 112 starts, which were made by docking it at random sites. It then tried 96 changes to the lowest. Another learned potential relaxed 144 more starts. DFT relaxed 5 of the proposed structures.", "known_errors": ["Against 9 binding energies of H, O and small molecules on Ru, Rh and Ir, derived from measurements, the mean absolute error was 0.33 eV (29% of the mean size) in rev-vdW-DF2, 0.49 (43%) in r²SCAN+rVV10, 0.33 (29%) in optB88-vdW and 0.29 (25%) in RPBE. In rev-vdW-DF2, all of them were too strong. RPBE's error is mostly that of NH₃ and two alkanes, which it binds too weakly or not at all. In rev-vdW-DF2, 7 differences between them of over 0.2 eV (0.61 on average) were 25% off, and 100% had the right sign. So rev-vdW-DF2 missed our pass mark (0.2 eV and 25%, with differences under 50% off and 85% right in sign). Trends between faces are barely tested. No measured case had a halogen, a precursor or a large ligand, or was on Mo or a compound.", "In all 26 whole reactions that were checked against tabulated enthalpies (of metal halides, carbonyls and RuO₄), all four methods put the way from the gaseous precursor to the film too far uphill, by a mean 1.6 to 1.9 eV a molecule (47% to 57% of the mean size). Their spread doesn't show this error, and how it's shared among the steps is unknown.", "A random 75 early fragments were searched again, about three times as hard and from another seed. In rev-vdW-DF2 that found a state over 0.1 eV lower (3% of a mean formation energy) in 6 of them, by at most 0.8 eV. The larger ones among them had had about 50 to 65 starts on PET-MAD, where later ones have 112."], "first_starts_that_became_something_else_on_PET-MAD": {"Al(C2H5)2F* + C2H5*": 28, "Al(C2H5)3* + F*": 12, "Al(C2H5)F* + 2 C2H5*": 6, "Al(C2H5)2* + C2H5* + F*": 2, "others": 1}, "formation_energy_eV": {"reaction": "Al(solid) + 6 CH4(g) + HF(g) → Al(C2H5)3F* + 5 H2(g)", "rev-vdW-DF2": 0.89, "r²SCAN+rVV10": 0.86, "optB88-vdW": 0.72, "RPBE": 3.75, "range": "3.03 eV, 195% of their mean size (0.17 eV without RPBE)", "signs": "agree"}, "in_rev-vdW-DF2": {"bonded": "Al to 1 Al and 2 Ru; C to 1 Ru (×2); H to 1 Ru (×2)", "bonds_to_the_slab_Å": {"Al1–Ru(s)": [2.58, 2.64], "Al1–Al(s)": [2.85], "C2–Ru(s)": [2.23], "H6–Ru(s)": [1.9], "C9–Ru(s)": [2.25], "H13–Ru(s)": [1.9]}, "own_bonds_Å": {"C2–C5": 1.52, "C5–H6": 1.15, "Al1–C9": 2.45, "C9–C12": 1.52, "C12–H13": 1.15, "Al1–C16": 2.03, "C16–C19": 1.53, "Al1–F23": 1.71}, "bader_charge_e": -0.07, "bader_charges_e": {"Al1": 2.15, "C2": -0.23, "C5": -0.02, "C9": -0.26, "C12": -0.02, "C16": -0.62, "C19": 0.03, "F23": -0.89}, "work_function_eV": {"clean": 4.91, "with_it": 4.64}, "d_band_centre_of_the_bonded_atoms_when_clean_eV": -0.83, "largest_move_of_a_slab_atom_Å": 0.27, "wavenumbers_cm-1": "56 72 88 96 103 125 136 143 150 177 196 207 220 234 236 250 260 289 332 344 441 448 513 561 564 588 704 871 880 889 921 950 957 987 990 991 1128 1158 1171 1203 1257 1276 1288 1299 1305 1329 1379 1382 1383 1390 1395 1424 1530 1541 2373 2381 2524 2823 2853 2881 2886 2889 2922 2940 2969 2975 2984 3003 3005", "poses_and_their_eV_above_it_on_the_structures_mesh": [["Al to 1 Al and 2 Ru; C to 1 Ru (×2); H to 1 Ru (×2)", 0.0], ["Al to 2 Al and 2 Ru; C to 1 Ru (×2); H to 1 Ru (×2); F to 1 Al", 0.08]], "structure_Å": "Al1 0.00 0.00 2.23; C2 -1.10 -2.31 2.27; H3 -1.31 -1.51 3.01; H4 -0.15 -2.76 2.60; C5 -2.23 -3.30 2.51; H6 -2.25 -4.24 1.83; H7 -2.10 -3.83 3.47; H8 -3.22 -2.84 2.52; C9 1.78 1.69 2.28; H10 0.99 1.62 3.07; H11 2.54 0.96 2.59; C12 2.33 3.09 2.50; H13 3.21 3.40 1.82; H14 1.56 3.88 2.49; H15 2.86 3.16 3.47; C16 -1.46 0.99 3.24; H17 -2.41 0.46 3.08; H18 -1.19 0.82 4.31; C19 -1.69 2.49 3.05; H20 -2.02 2.72 1.99; H21 -0.79 3.10 3.24; H22 -2.50 2.89 3.68; F23 1.05 -0.82 3.30; Al(s) -1.44 0.94 -0.05; Ru(s) 1.16 1.08 0.20; Ru(s) -0.71 -1.54 0.21; Ru(s) -2.34 -3.88 -0.02; Ru(s) 2.80 3.41 -0.03"}, "doubts": ["Some of these results are doubtful; see the notes after them."], "notes_on_the_results": {"doubts": ["In DFT 3 of its 5 starts didn't stay whole, and the lowest of those became Al(C2H5)2F* + C2H5*, so this minimum may be a high and short-lived one, whose energy is no guide to how strongly the face binds it."]}, "run_times": ["a search for a fragment's poses with the learned potential PET-MAD (87 atoms): 992 s on 16 vCPUs (Intel Xeon).", "relaxations with a learned potential, and not DFT (87 atoms): 29 s on one shared H100.", "rev-vdW-DF2 relaxation of a slab, 6 runs (64 to 87 atoms): 22 to 231 s each on 16 vCPUs (AMD EPYC, Intel Xeon).", "rev-vdW-DF2 single point on a slab, with a search for lower electronic states, 4 runs (64 to 87 atoms): 15 to 615 s each on 16 vCPUs (AMD EPYC, Intel Xeon).", "r²SCAN+rVV10 single point on a slab, with a search for lower electronic states, 2 runs (64 to 87 atoms): 98 to 202 s each on 16 vCPUs (AMD EPYC, Intel Xeon).", "optB88-vdW single point on a slab, with a search for lower electronic states, 2 runs (64 to 87 atoms): 29 to 55 s each on 16 vCPUs (AMD EPYC).", "RPBE single point on a slab, with a search for lower electronic states, 2 runs (64 to 87 atoms): 24 to 43 s each on 16 vCPUs (AMD EPYC, Intel Xeon).", "rev-vdW-DF2 force constants of an adsorbate by finite differences in the DFT code, 4 runs (87 atoms): 348 to 459 s each on 16 vCPUs (AMD EPYC)."]}